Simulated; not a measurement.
{"formula": "Sc2Pd2Ga3Ge", "space_group": "Cm", "property": "Bader charges", "method": {"name": "r²SCAN, with Bader's analysis of the density", "program": "our DFT code", "known_error": "In our tests on over 100 crystals, our DFT code's and VASP's mean charges of an element differed by 0.01 e in the median, and by about 0.3 e at most, in perchlorates, where our DFT code's match a calculation with all the electrons."}, "notes": ["Sites are numbered by element in the order of the structure's list, and are given only where an element's atoms differ by 0.05 e or more.", "A Bader charge is not an oxidation state: in a salt it's usually smaller, and in an alloy it also counts how the atoms share the space.", "Our own script averages the atoms' charges, and gives any maximum of the density on a bond between two like atoms of a non-metal or metalloid to those atoms.", "Electrons between the atoms, as in an electride, count as an atom's unless the density has a maximum there."], "structure": {"cell": {"a": 9.851, "b": 4.255, "c": 6.392, "beta": 90.39}, "sites": [["Sc", "2a", 0, 0, 0], ["Sc", "2a", 0.1667, 0, 0.501], ["Pd", "2a", 0.2856, 0, 0.9982], ["Pd", "2a", 0.8812, 0, 0.5068], ["Ga", "2a", 0.458, 0, 0.2989], ["Ga", "2a", 0.7088, 0, 0.802], ["Ga", "2a", 0.7119, 0, 0.2044], ["Ge", "2a", 0.4599, 0, 0.7054]], "relaxed_in": "r²SCAN", "starting_structure": "a calculated one from the Open Quantum Materials Database"}, "values": {"mean_charges_e": {"Sc": 1.57, "Pd": -1.13, "Ga": -0.12, "Ge": -0.5}, "charges_of_unlike_sites_e": {"Pd1": -1.16, "Pd2": -1.1, "Ga1": -0.14, "Ga2": -0.07, "Ga3": -0.16}, "mean_basin_volumes_Å3": {"Sc": 11.6, "Pd": 20.6, "Ga": 16.8, "Ge": 19.1}}, "ground_state": {"method": "r²SCAN", "program": "our DFT code", "energy_above_hull_meV_per_atom": 15, "magnetic_order": "none"}, "run_times": {"this_property": ["Our DFT code, r²SCAN single point with Bader charges (8 atoms, 648 k-points): 26 s on 16 vCPUs (AMD EPYC)."]}}